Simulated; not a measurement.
{"material": "amorphous Si₀.₉La₀.₁O₁.₆₇N₀.₁₉ on 4H-SiC", "family": "amorphous insulators on GaN and silicon carbide", "design": {"channel": "4H-SiC", "host": "Si", "guest": "La", "share": 0.1, "nitrogen": 0.1}, "what": "one cell of amorphous Si₀.₉La₀.₁O₁.₆₇N₀.₁₉", "formula": "La4N8O66Si36", "method": "Quenched from the melt with the learned potential PET-MAD, which also gave the vibrations, and relaxed with its cell in r²SCAN (our DFT code). The gap with vibrations is from one snapshot, so its difference from the gap at rest is noisy. A gap is at Γ. It passes over one filled level for every 20 anions, and up to as many empty ones that are spread over fewer than ten atoms. The optical permittivity is from r²SCAN in VASP.", "check_against_measurements": {"summary": "Barriers for holes were compared with 18 photoemission values from three groups, mostly of simple oxides on GaN. A change of insulator within one group's values was 0.63 eV off, against 1.03 eV for predicting no change, but among the metal oxides alone it was hardly better than predicting no change. Barriers for electrons failed the same check (1.6 eV off, no better than no change), and oxynitrides, the interface's own dipole and the other properties are unchecked.", "properties": {"barrier for holes": {"bar": "missed, with an error in a change of 0.63 eV, where 0.5 was allowed and predicting no change gives 1.03", "least_change_taken_as_resolved": "0.65 eV"}}, "failed": {"barrier for electrons": "an error in a change of 1.63 eV, against a bar of 0.50 and 1.60 for predicting no change"}}, "known_limit": "Against 12 measured cases on GaN and SiC, ten of this method's conduction edges were within about 0.8 eV, as often high as low. MgO's was about 3 eV too low, and that of an oxide of Al and Ti 1.5 eV too high. So a change in the barrier for electrons between insulators was no better than predicting none.", "caveats": ["By our own rule, a cell is partly crystallised if its cations' strongest Bragg peak is over half a perfect crystal's. Glassy ones have 0.15 to 0.4 of it, and some lie between.", "The hybrid's gaps of these glasses can miss those of real films by about 2 eV either way. Silica's is 9.9 eV against a measured 8.9 (Afanas'ev and Stesmans, 2000), and MgO's barriers on GaN are 2.3 eV for holes and 0.1 for electrons, against a measured 1.2 and 2.8 (Supardan and colleagues, 2019)."], "quench_ps": 13.8, "partly_crystallised": false, "density_g_cm3": 2.804, "optical_permittivity_zz": 2.499, "gap_ev": {"r2scan": 4.747, "hse06": 5.778, "dielectric_dependent_pbe0": 7.94, "dielectric_dependent_pbe0_with_vibrations": 7.862}, "cations": {"La": {"anions_around": 5.75, "median_bond_angstrom": 2.54}, "Si": {"anions_around": 4.0, "median_bond_angstrom": 1.635}}, "largest_force_left_ev_angstrom": 0.037, "structure_from_learned_potential": {"lattice_angstrom": [[11.807, 0.0, 0.0], [0.0, 11.807, 0.0], [0.0, 0.0, 11.807]], "sites_fractional": [["O", 0.6604, 0.7365, 0.374], ["O", 0.2749, 0.7898, 0.974], ["O", 0.924, 0.5825, 0.1998], ["Si", 0.681, 0.3551, 0.5399], ["O", 0.5293, 0.2703, 0.7742], ["Si", 0.2948, 0.924, 0.9468], ["Si", 0.8876, 0.5511, 0.5346], ["O", 0.6804, 0.7467, 0.0265], ["Si", 0.0152, 0.6211, 0.2986], ["O", 0.3773, 0.4222, 0.7846], ["O", 0.6356, 0.6438, 0.7015], ["O", 0.9813, 0.4746, 0.5982], ["N", 0.8833, 0.2436, 0.8706], ["O", 0.8641, 0.6613, 0.614], ["O", 0.352, 0.5117, 0.5918], ["Si", 0.686, 0.4271, 0.9697], ["Si", 0.637, 0.8336, 0.4746], ["Si", 0.3784, 0.1435, 0.5864], ["O", 0.1265, 0.1436, 0.4783], ["Si", 0.2987, 0.1121, 0.1139], ["O", 0.6883, 0.2859, 0.9714], ["Si", 0.7872, 0.1681, 0.2588], ["Si", 0.1017, 0.8782, 0.6238], ["Si", 0.6013, 0.1749, 0.7032], ["O", 0.1285, 0.3009, 0.2557], ["O", 0.7516, 0.3005, 0.2198], ["O", 0.0052, 0.813, 0.6966], ["O", 0.686, 0.5164, 0.3151], ["Si", 0.509, 0.863, 0.8735], ["O", 0.3349, 0.9875, 0.0634], ["N", 0.083, 0.7459, 0.2854], ["O", 0.536, 0.3832, 0.2198], ["La", 0.3982, 0.3957, 0.0092], ["O", 0.5662, 0.9224, 0.9818], ["N", 0.3869, 0.292, 0.5907], ["O", 0.6876, 0.1271, 0.7945], ["Si", 0.2968, 0.5222, 0.7239], ["O", 0.8509, 0.8786, 0.0254], ["Si", 0.0401, 0.493, 0.721], ["N", 0.013, 0.3932, 0.8154], ["O", 0.2226, 0.3948, 0.4378], ["La", 0.3681, 0.7405, 0.5874], ["N", 0.8051, 0.7625, 0.8112], ["O", 0.37, 0.0851, 0.463], ["O", 0.5079, 0.8377, 0.5115], ["Si", 0.1875, 0.4103, 0.3028], ["Si", 0.4391, 0.4612, 0.2868], ["Si", 0.3471, 0.6813, 0.915], ["La", 0.3236, 0.7037, 0.1983], ["O", 0.6721, 0.9486, 0.4088], ["O", 0.179, 0.9842, 0.908], ["O", 0.3352, 0.5873, 0.0157], ["Si", 0.6125, 0.9875, 0.2915], ["O", 0.5653, 0.5962, 0.4962], ["Si", 0.7552, 0.1851, 0.9026], ["Si", 0.5967, 0.6158, 0.3589], ["O", 0.4754, 0.7334, 0.903], ["O", 0.3917, 0.932, 0.8484], ["O", 0.4377, 0.4067, 0.4119], ["O", 0.9803, 0.0424, 0.9919], ["O", 0.878, 0.6554, 0.9987], ["O", 0.6546, 0.9123, 0.1847], ["O", 0.1593, 0.1131, 0.0925], ["O", 0.9358, 0.5893, 0.4132], ["Si", 0.8023, 0.7639, 0.964], ["Si", 0.6624, 0.3831, 0.2834], ["O", 0.3586, 0.2154, 0.054], ["O", 0.6608, 0.1142, 0.2724], ["O", 0.7795, 0.4536, 0.8683], ["O", 0.1175, 0.5254, 0.2902], ["O", 0.7589, 0.0749, 0.9814], ["Si", 0.3398, 0.4001, 0.5052], ["O", 0.7151, 0.8196, 0.5894], ["Si", 0.8701, 0.5451, 0.0816], ["O", 0.4743, 0.9788, 0.3006], ["Si", 0.5924, 0.8363, 0.088], ["N", 0.4735, 0.5975, 0.2891], ["O", 0.1096, 0.1924, 0.8877], ["Si", 0.4605, 0.3568, 0.6961], ["O", 0.8777, 0.1779, 0.3572], ["O", 0.2285, 0.8455, 0.6528], ["O", 0.1726, 0.479, 0.6958], ["O", 0.9373, 0.4379, 0.0235], ["N", 0.3124, 0.6441, 0.7832], ["Si", 0.8989, 0.3896, 0.8999], ["O", 0.6819, 0.2391, 0.6094], ["O", 0.4797, 0.7826, 0.1385], ["Si", 0.1291, 0.1232, 0.6112], ["O", 0.6508, 0.3266, 0.412], ["Si", 0.639, 0.5531, 0.6017], ["O", 0.2694, 0.7262, 0.4169], ["O", 0.9979, 0.6107, 0.7791], ["O", 0.2629, 0.1187, 0.6551], ["O", 0.3124, 0.4392, 0.2308], ["O", 0.0701, 0.008, 0.6522], ["Si", 0.1628, 0.8084, 0.3845], ["Si", 0.1058, 0.0828, 0.9682], ["Si", 0.3501, 0.0187, 0.3442], ["Si", 0.0162, 0.2492, 0.8041], ["O", 0.5717, 0.4271, 0.6299], ["La", 0.0598, 0.1313, 0.3053], ["O", 0.7393, 0.4934, 0.0811], ["N", 0.7569, 0.4785, 0.5555], ["O", 0.2457, 0.9251, 0.339], ["O", 0.5008, 0.1018, 0.6431], ["O", 0.8602, 0.0796, 0.1706], ["O", 0.5922, 0.857, 0.7655], ["Si", 0.8595, 0.0135, 0.0472], ["Si", 0.9207, 0.7138, 0.7296], ["O", 0.5594, 0.4643, 0.9502], ["O", 0.3065, 0.1128, 0.2519], ["Si", 0.6905, 0.7739, 0.7176], ["O", 0.0519, 0.2181, 0.6769], ["O", 0.0849, 0.8589, 0.487]]}, "structure_after_r2scan": {"lattice_angstrom": [[11.492, -0.325, 0.184], [-0.325, 12.064, -0.422], [0.184, -0.422, 11.708]], "sites_fractional": [["O", 0.6915, 0.7289, 0.378], ["O", 0.2557, 0.8113, 0.9488], ["O", 0.9301, 0.5751, 0.1967], ["Si", 0.6941, 0.3547, 0.551], ["O", 0.5154, 0.2896, 0.7769], ["Si", 0.2944, 0.9391, 0.9244], ["Si", 0.9134, 0.5499, 0.5372], ["O", 0.669, 0.7461, 0.0164], ["Si", 0.0274, 0.6117, 0.2924], ["O", 0.3939, 0.4597, 0.7771], ["O", 0.6521, 0.649, 0.704], ["O", 0.0169, 0.4867, 0.5924], ["N", 0.8602, 0.24, 0.8836], ["O", 0.8935, 0.663, 0.6172], ["O", 0.3282, 0.5167, 0.5819], ["Si", 0.6564, 0.4128, 0.9953], ["Si", 0.6649, 0.8294, 0.4789], ["Si", 0.3644, 0.1587, 0.5849], ["O", 0.1128, 0.1305, 0.4777], ["Si", 0.2956, 0.1196, 0.1061], ["O", 0.6633, 0.2761, 0.998], ["Si", 0.7931, 0.1661, 0.2621], ["Si", 0.1172, 0.874, 0.6283], ["Si", 0.5875, 0.1879, 0.7115], ["O", 0.1313, 0.2973, 0.2322], ["O", 0.7675, 0.2927, 0.2261], ["O", 0.048, 0.7991, 0.7212], ["O", 0.7099, 0.5059, 0.3267], ["Si", 0.5139, 0.8656, 0.8725], ["O", 0.3374, 0.0044, 0.0433], ["N", 0.1003, 0.7335, 0.2787], ["O", 0.5539, 0.3668, 0.2291], ["La", 0.3418, 0.3992, 0.9872], ["O", 0.5592, 0.92, 0.9932], ["N", 0.3775, 0.3052, 0.5907], ["O", 0.6522, 0.1317, 0.8083], ["Si", 0.2918, 0.5315, 0.7204], ["O", 0.8481, 0.883, 0.0315], ["Si", 0.0415, 0.4857, 0.7284], ["N", 0.9709, 0.3818, 0.7893], ["O", 0.2175, 0.3855, 0.4244], ["La", 0.3722, 0.7459, 0.5849], ["N", 0.8241, 0.7624, 0.8169], ["O", 0.3584, 0.1046, 0.4564], ["O", 0.5344, 0.8252, 0.5252], ["Si", 0.1937, 0.4047, 0.2893], ["Si", 0.4575, 0.4533, 0.2815], ["Si", 0.3231, 0.6978, 0.9016], ["La", 0.3238, 0.6715, 0.2054], ["O", 0.6843, 0.9435, 0.4122], ["O", 0.1884, 0.0091, 0.8823], ["O", 0.304, 0.6021, 0.9941], ["Si", 0.6157, 0.9801, 0.3026], ["O", 0.5853, 0.5919, 0.4988], ["Si", 0.7293, 0.1792, 0.9198], ["Si", 0.6213, 0.6082, 0.361], ["O", 0.4617, 0.7402, 0.8888], ["O", 0.407, 0.9377, 0.8352], ["O", 0.4384, 0.4098, 0.4088], ["O", 0.9725, 0.0438, 0.9618], ["O", 0.8689, 0.6613, 0.0115], ["O", 0.6513, 0.8999, 0.1923], ["O", 0.1519, 0.1126, 0.0826], ["O", 0.9541, 0.5789, 0.4109], ["Si", 0.8018, 0.7641, 0.968], ["Si", 0.6776, 0.3739, 0.295], ["O", 0.3487, 0.2303, 0.0557], ["O", 0.6656, 0.1052, 0.2809], ["O", 0.7392, 0.4339, 0.8778], ["O", 0.1319, 0.5195, 0.2754], ["O", 0.745, 0.0678, 0.9839], ["Si", 0.333, 0.3999, 0.4993], ["O", 0.746, 0.8211, 0.5928], ["Si", 0.8624, 0.5488, 0.0806], ["O", 0.4732, 0.9775, 0.3143], ["Si", 0.5818, 0.8317, 0.0886], ["N", 0.4989, 0.5877, 0.2858], ["O", 0.0971, 0.2104, 0.8881], ["Si", 0.4618, 0.3717, 0.6937], ["O", 0.8818, 0.1775, 0.3632], ["O", 0.2542, 0.8792, 0.6411], ["O", 0.1757, 0.4544, 0.7421], ["O", 0.9267, 0.4504, 0.0044], ["N", 0.2886, 0.6603, 0.7652], ["Si", 0.8673, 0.3854, 0.8926], ["O", 0.6861, 0.2481, 0.6262], ["O", 0.4628, 0.7775, 0.1357], ["Si", 0.1107, 0.1119, 0.6102], ["O", 0.6609, 0.3206, 0.4224], ["Si", 0.6573, 0.5553, 0.6022], ["O", 0.2877, 0.7393, 0.4062], ["O", 0.0002, 0.6016, 0.7927], ["O", 0.2452, 0.1324, 0.6566], ["O", 0.3261, 0.4365, 0.2213], ["O", 0.0599, 0.9927, 0.6467], ["Si", 0.1719, 0.8068, 0.3828], ["Si", 0.1032, 0.0945, 0.952], ["Si", 0.345, 0.024, 0.3407], ["Si", 0.9912, 0.2444, 0.8053], ["O", 0.5809, 0.4322, 0.6293], ["La", 0.0609, 0.1315, 0.2995], ["O", 0.7288, 0.4918, 0.0931], ["N", 0.7777, 0.4778, 0.565], ["O", 0.2357, 0.9311, 0.3444], ["O", 0.4852, 0.1196, 0.6397], ["O", 0.8683, 0.0859, 0.1634], ["O", 0.6177, 0.8589, 0.7769], ["Si", 0.8557, 0.017, 0.0373], ["Si", 0.9445, 0.7089, 0.7419], ["O", 0.5252, 0.4459, 0.9933], ["O", 0.3055, 0.107, 0.2441], ["Si", 0.7136, 0.7776, 0.7202], ["O", 0.0199, 0.1927, 0.6795], ["O", 0.0894, 0.8263, 0.4971]]}, "run_times": ["r²SCAN and HSE06 on the channel's crystal in our DFT code (8 atoms): 8 s on 16 vCPUs (Intel Xeon).", "melt, quench and vibrations of the glass with PET-MAD, 6 runs (114 atoms): 1,972 to 2,677 s each on 4 vCPUs (AMD EPYC).", "r²SCAN relaxation of the glass in our DFT code, 6 runs (114 atoms): 191 to 504 s each on 16 vCPUs (Intel Xeon).", "levels of the glass in our DFT code, once with HSE06 and twice with dielectric-dependent PBE0, 6 runs (114 atoms): 348 to 663 s each on 16 vCPUs (Intel Xeon).", "melt and quench of the insulator on the channel with PET-MAD, 10 runs (288 atoms): 1,220 to 2,070 s each on 16 vCPUs (AMD EPYC).", "r²SCAN relaxation of the stack in our DFT code, 10 runs (384 atoms): 210 to 698 s each on 16 vCPUs (Intel Xeon)."]}